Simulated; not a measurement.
{"formula": "GeSi", "space_group": "F-43m", "property": "a dopant's or impurity's charge states, levels and formation energy", "of": {"defect": "Na on Ge's site"}, "series": ["Guests on Ge's site in GeSi (F-43m)", "Na on Ge's site in different crystals"], "results": {"r²SCAN": {"method": {"name": "r²SCAN supercell at one k-point, searched from several starting structures in PBEsol, corrected for its size, and set against HSE06's band edges, with the energies of the states that are stable or nearly so from a larger supercell of 128 atoms at four k-points", "program": "VASP 6.6.1 for the supercells and the alignment of the band edges, and our DFT code for the host's permittivities, gap in HSE06 and competing phases, with our own scripts for the search, the relaxations and the size correction", "known_error": "As it's run here, against 16 measured levels of s and p elements on a site (12 in Si or Ge), this method was 0.09 eV off on average, or 7% of the gap (34% at worst), where guessing mid-gap is 31% off. That passed our mark. It gave no value for 2 more. The tests of the method as it's run here weren't blind: the calculation, and our rules for which values count, were refined after results on those cases had been seen, though nothing was fitted to them. Formation energies were checked only for 8 interstitial 3d metals in Si, and were 0.43 eV (16%) from measured ones on average, and mostly too low.", "formation_energies": "They are VASP's, all raised by 0.01 eV, which is our DFT code's difference from it on single points at a charge of 0, each with its own elements. That is because VASP's PAW files here are lighter."}, "values": {"host_band_gap_in_HSE06_eV": 1.09, "stable_charges": [1, 0, -1, -2], "transition_levels": [{"charges": "+1/0", "above_valence_band_eV": 0.27, "below_conduction_band_eV": 0.82}, {"charges": "0/-1", "above_valence_band_eV": 0.58, "below_conduction_band_eV": 0.51}, {"charges": "-1/-2", "above_valence_band_eV": 0.78, "below_conduction_band_eV": 0.31}], "formation_energy_with_fermi_level_at_valence_band_top_eV": {"+1": 4.13, "0": 4.4, "-1": 4.97, "-2": 5.76, "-3": 6.97}, "formation_energy_with_fermi_level_in_mid_gap_eV": 4.4, "growth_for_these_energies": {"favours_the_defect": "most", "chemical_potentials_from_elements_at_0_K_eV": {"Na": -0.42, "Ge": 0.0}, "in_equilibrium_with": ["the phases into which the crystal would decompose, in its place", "elemental Ge", "solid NaGe from the Materials Project"]}, "unpaired_electrons": {"+1": null, "0": 1, "-1": 0, "-2": 1}, "capture_of_a_carrier": {"check_of_the_relaxation_energy": {"method": "r²SCAN in VASP, on its own structures, corrected for each cell's size", "in_the_first_supercell_at_one_k_point_eV": 0.16, "in_128_atoms_with_four_k_points_eV": 0.11}, "charge_before": -1, "captures": "hole", "zero_phonon_line_eV": 0.58, "relaxation_energy_eV": 0.16, "mean_phonon_energy_meV": null, "huang_rhys_factor": null, "classical_barrier_to_nonradiative_capture_eV": 0.27, "emission_peak_if_radiative_eV": 0.42, "emission_width_at_300_K_eV": null}}, "bader_charges": {"method": "Bader's partition of r²SCAN's density in our DFT code, on VASP's structures and spins, in units of e. They are usually much smaller than formal charges.", "by_the_cell's_charge": {"+1": {"guest": 0.8, "atom_that_it_replaces": -0.34, "nearest_neighbours": [{"element": "Ge", "count": 2, "mean_charge": -0.43, "in_the_perfect_crystal": -0.34}, {"element": "Si", "count": 4, "mean_charge": 0.11, "in_the_perfect_crystal": 0.34}]}, "0": {"guest": 0.8, "atom_that_it_replaces": -0.34, "nearest_neighbours": [{"element": "Ge", "count": 3, "mean_charge": -0.47, "in_the_perfect_crystal": -0.34}, {"element": "Si", "count": 4, "mean_charge": 0.09, "in_the_perfect_crystal": 0.34}]}, "−1": {"guest": 0.8, "atom_that_it_replaces": -0.34, "nearest_neighbours": [{"element": "Ge", "count": 2, "mean_charge": -0.44, "in_the_perfect_crystal": -0.34}, {"element": "Si", "count": 4, "mean_charge": 0.09, "in_the_perfect_crystal": 0.34}]}, "−2": {"guest": 0.8, "atom_that_it_replaces": -0.34, "nearest_neighbours": [{"element": "Ge", "count": 2, "mean_charge": -0.49, "in_the_perfect_crystal": -0.34}, {"element": "Si", "count": 4, "mean_charge": 0.07, "in_the_perfect_crystal": 0.34}]}}}, "second_code": {"method": "Our DFT code repeated the stable states in r²SCAN as single points on VASP's structures and spins, with its own PAW files and its own energies of the elements. It then searched each for a lower electronic state, with the spin free and the atoms held. The structures, the band edges, any change in a larger supercell and any hydrogen-like estimate are taken from the first calculation, so those aren't checked.", "levels_above_valence_band": {"(+1/0)": {"VASP_eV": 0.27, "dft_eV": 0.28, "difference_as_percent_of_the_gap": 0.6}, "(0/−1)": {"VASP_eV": 0.58, "dft_eV": 0.61, "difference_as_percent_of_the_gap": 2.7}, "(−1/−2)": {"VASP_eV": 0.78, "dft_eV": 0.78, "difference_as_percent_of_the_gap": -0.8}}, "formation_energy_from_the_elements_in_mid_gap": {"VASP_eV": 3.96, "dft_eV": 3.97, "difference_as_percent": 0.2}, "search_by_charge": {"+1": "It found no state more than 0.05 eV lower.", "0": "It found no state more than 0.05 eV lower.", "−1": "It found no state more than 0.05 eV lower.", "−2": "It found no state more than 0.05 eV lower."}}, "g0w0": {"method": "Our DFT code ran G₀W₀ from r²SCAN, without spin–orbit coupling, on the host's own cell, with a k-mesh of 4×4×4, and on the defect's closed shells, with the supercell's 54 sites and one k-point. A closed shell's quasiparticle gives the level with the atoms held, and our own code corrects that for the cell's size, taking its charge as a point. VASP's energy of the relaxation that follows is added where an electron leaves, and subtracted where one arrives. A level that takes several electrons at once is the mean of its steps. These levels weren't converged in the cell's size or checked against measurements, and a d or f level can depend strongly on the functional from which G₀W₀ starts.", "host's_gap_eV": 1.18, "levels": {"(+1/0)": {"r²SCAN's_level_as_percent_of_HSE06's_gap": 25, "G₀W₀'s_level_above_its_valence_band_eV": 0.29, "as_percent_of_its_gap": 25, "steps": [{"from_charge": 1, "to_charge": 0, "G₀W₀'s_level_with_the_atoms_held_eV": 0.42, "r²SCAN's_relaxation_energy_eV": 0.13, "change_in_a_larger_supercell_eV": 0.01}]}, "(0/−1)": {"r²SCAN's_level_as_percent_of_HSE06's_gap": 53, "G₀W₀'s_level_above_its_valence_band_eV": 0.69, "as_percent_of_its_gap": 58, "steps": [{"from_charge": -1, "to_charge": 0, "G₀W₀'s_level_with_the_atoms_held_eV": 0.4, "r²SCAN's_relaxation_energy_eV": 0.16, "change_in_a_larger_supercell_eV": 0.13}]}, "(−1/−2)": {"r²SCAN's_level_as_percent_of_HSE06's_gap": 72, "G₀W₀'s_level_above_its_valence_band_eV": 0.87, "as_percent_of_its_gap": 74, "steps": [{"from_charge": -1, "to_charge": -2, "G₀W₀'s_level_with_the_atoms_held_eV": 1.33, "r²SCAN's_relaxation_energy_eV": 0.19, "change_in_a_larger_supercell_eV": -0.26}]}}}}, "HSE06": {"method": {"name": "HSE06 supercell at one k-point, with the atoms relaxed from where r²SCAN left them after a search in PBEsol, and corrected for its size, with r²SCAN's changes of energy in a larger supercell of 128 atoms at four k-points", "program": "Our DFT code, after the semilocal runs in VASP 6.6.1, with our own scripts for the search, the relaxations and the size correction", "known_error": "As it's run here, against 18 measured levels of s and p elements on a site (13 in Si or Ge), this method was 0.08 eV off on average, or 9% of the gap (36% at worst), and mostly too high, where guessing mid-gap is 32% off. That passed our mark. The tests of the method as it's run here weren't blind: the calculation, and our rules for which values count, were refined after results on those cases had been seen, though nothing was fitted to them."}, "values": {"host_band_gap_eV": 1.09, "stable_charges": [1, 0, -1, -2], "transition_levels": [{"charges": "+1/0", "above_valence_band_eV": 0.24, "below_conduction_band_eV": 0.85}, {"charges": "0/-1", "above_valence_band_eV": 0.55, "below_conduction_band_eV": 0.54}, {"charges": "-1/-2", "above_valence_band_eV": 0.73, "below_conduction_band_eV": 0.37}], "capture_of_a_carrier": {"check_of_the_relaxation_energy": {"method": "r²SCAN in VASP, on its own structures, corrected for each cell's size", "in_the_first_supercell_at_one_k_point_eV": 0.16, "in_128_atoms_with_four_k_points_eV": 0.11}, "charge_before": -1, "captures": "hole", "zero_phonon_line_eV": 0.55, "relaxation_energy_eV": 0.18, "mean_phonon_energy_meV": null, "huang_rhys_factor": null, "classical_barrier_to_nonradiative_capture_eV": 0.18, "emission_peak_if_radiative_eV": 0.36, "emission_width_at_300_K_eV": null}}, "second_code": {"method": "For a random sample, VASP repeated this study in HSE06 with its own PAW files, from the same structures of r²SCAN's, which it relaxed. It shares the host's gap, the step from the supercell's k-point to the valence-band top, the permittivity and r²SCAN's changes in a larger supercell. It tried only the spins that r²SCAN had, and made no search for a lower state.", "levels_above_valence_band": {"(+1/0)": {"dft_eV": 0.24, "VASP_eV": 0.22, "difference_as_percent_of_the_gap": -2.2}, "(0/−1)": {"dft_eV": 0.55, "VASP_eV": 0.58, "difference_as_percent_of_the_gap": 2.7}, "(−1/−2)": {"dft_eV": 0.72, "VASP_eV": 0.74, "difference_as_percent_of_the_gap": 1.3}}, "differences": "At a charge of +1 the state has opposed moments in our DFT code, but 0 unpaired electrons in VASP.", "formation_energy_from_the_elements_in_mid_gap": {"dft_eV": 4.31, "VASP_eV": 4.32, "difference_as_percent": 0.2}}}, "DD-RSH-CAM": {"method": {"name": "DD-RSH-CAM supercell at one k-point, with the atoms relaxed from where r²SCAN left them after a search in PBEsol, and also from where the other hybrid did, and corrected for its size, with r²SCAN's changes of energy in a larger supercell of 128 atoms at four k-points", "program": "Our DFT code, after the semilocal runs in VASP 6.6.1, with our own scripts for the search, the relaxations and the size correction", "known_error": "As it's run here, against 16 measured levels of s and p elements on a site (13 in Si or Ge), this method was 0.10 eV off on average, or 10% of the gap (42% at worst), and mostly too high, where guessing mid-gap is 31% off. That passed our mark. It gave no value for 2 more. The tests of the method as it's run here weren't blind: the calculation, and our rules for which values count, were refined after results on those cases had been seen, though nothing was fitted to them."}, "values": {"host_band_gap_eV": 1.01, "stable_charges": [1, 0, -1, -2], "transition_levels": [{"charges": "+1/0", "above_valence_band_eV": 0.19, "below_conduction_band_eV": 0.82}, {"charges": "0/-1", "above_valence_band_eV": 0.46, "below_conduction_band_eV": 0.54}, {"charges": "-1/-2", "above_valence_band_eV": 0.71, "below_conduction_band_eV": 0.3}]}, "second_code": {"method": "For a random sample, VASP repeated this study in DD-RSH-CAM with its own PAW files, from the same structures of r²SCAN's, which it relaxed. It shares the host's gap, the step from the supercell's k-point to the valence-band top, the permittivity and r²SCAN's changes in a larger supercell. It tried only the spins that r²SCAN had, and made no search for a lower state.", "levels_above_valence_band": {"(+1/0)": {"dft_eV": 0.19, "VASP_eV": 0.25, "difference_as_percent_of_the_gap": 6.2}, "(0/−1)": {"dft_eV": 0.46}, "(−1/−2)": {"dft_eV": 0.71, "VASP_eV": 0.73, "difference_as_percent_of_the_gap": 2.1}}}}}, "formation_energy_from_the_elements_in_mid_gap": {"about": "The guest comes from its element at 0 K, and any atom that it replaces returns to its own, so no compound limits their chemical potentials. The Fermi level is in the middle of HSE06's gap, and each method has its own lowest charge there. The elements have r²SCAN's structures and magnetic orders in each method, but for weak moments and moves worth under 0.05 eV, and any change that r²SCAN found in a larger supercell is added in each. Unless it's noted otherwise, the r²SCAN and rev-vdW-DF2 values are VASP's, shifted by our DFT code's difference from it on single points in r²SCAN. The HSE06 value comes from the same code and supercells as its levels, with no dispersion forces. The rev-vdW-DF2 value comes from single points in VASP on r²SCAN's structures and spins, at each charge within 0.5 eV of the lowest in r²SCAN. HSE06's and rev-vdW-DF2's formation energies haven't been checked against measurements. The charge in mid-gap is 0 in r²SCAN, 0 in HSE06, −1 in rev-vdW-DF2.", "r²SCAN": {"program": "VASP, shifted towards our DFT code", "charge": 0, "energy_eV": 3.97}, "HSE06": {"program": "our DFT code", "charge": 0, "energy_eV": 4.31, "by_charge_with_fermi_level_at_valence_band_top_eV": {"+1": 4.07, "0": 4.31, "−1": 4.86, "−2": 5.59}}, "rev-vdW-DF2": {"program": "VASP, shifted towards our DFT code", "charge": -1, "energy_eV": 3.36}, "agreement": {"on_the_sign": "they agree", "spread_eV": 0.95, "spread_as_percent_of_the_mean_size": 24}}, "explaining_quantities": {"about": "These are for the first supercell, and the charges that came out stable, except those whose energy is only an estimate. Each functional relaxes from the last one's structure, and stops once it's predicted to gain under 8 meV more (16 in r²SCAN, after its first step), so distances may be a few hundredths of an Å off its own minimum, or still the last one's. One k-point can split bonds that should be equal, by as much as 6% for a soft centre in a narrow gap, and so a splitting of that size doesn't show a real distortion. A guest's move off its site may be false too. Orbitals are Kohn–Sham ones at the supercell's one k-point, which misses the band edges, and count from that functional's own valence-band top with no correction for the cell's charge, so they aren't transition levels. The nearest atoms needn't all be bonded.", "host_band_edges_on_r²SCAN's_structure_with_the_mean_potentials_aligned": {"r²SCAN": {"valence_band_top_eV": 0.0, "conduction_band_bottom_eV": 0.78}, "HSE06": {"valence_band_top_eV": -0.21, "conduction_band_bottom_eV": 0.89}}, "host_static_permittivity_in_r²SCAN_principal_values": [13.0, 13.0, 13.0], "r²SCAN": {"moments_and_shares": "within VASP's atomic spheres", "nearest_atoms_of_the_replaced_atom_Å": {"Si": [2.4, 2.4, 2.41, 2.4]}, "by_charge": {"+1": {"is_settled": false, "nearest_atoms_Å": {"Si": [2.79, 2.92, 2.97, 2.99], "Ge": [3.08, 3.35, 3.41]}, "guest_off_its_site_Å": 1.05, "largest_move_of_a_host_atom_Å": 1.3, "the_cell's_moment_μB": 0, "highest_filled_orbital": {"eV": -0.2, "percent_on_the_guest": 1}, "lowest_empty_orbital": {"eV": 0.31, "percent_on_the_guest": 1}}, "0": {"nearest_atoms_Å": {"Si": [2.8, 2.92, 2.94, 2.95], "Ge": [3.1, 3.22, 3.23]}, "guest_off_its_site_Å": 1.08, "largest_move_of_a_host_atom_Å": 1.45, "the_cell's_moment_μB": 1, "moment_on_the_guest_μB": 0.01, "highest_filled_orbital": {"eV": 0.05, "percent_on_the_guest": 1}, "lowest_empty_orbital": {"eV": 0.5, "percent_on_the_guest": 2}}, "-1": {"nearest_atoms_Å": {"Si": [2.71, 2.72, 2.83, 2.88], "Ge": [3.05, 3.16]}, "guest_off_its_site_Å": 1.23, "largest_move_of_a_host_atom_Å": 1.21, "the_cell's_moment_μB": 0, "highest_filled_orbital": {"eV": -0.02, "percent_on_the_guest": 1}, "lowest_empty_orbital": {"eV": 0.7, "percent_on_the_guest": 2}}, "-2": {"nearest_atoms_Å": {"Si": [2.68, 2.75, 2.79, 2.81], "Ge": [3.05, 3.08]}, "guest_off_its_site_Å": 1.2, "largest_move_of_a_host_atom_Å": 1.36, "the_cell's_moment_μB": 1, "moment_on_the_guest_μB": 0.01, "highest_filled_orbital": {"eV": 0.35, "percent_on_the_guest": 1}, "lowest_empty_orbital": {"eV": 0.72, "percent_on_the_guest": 1}}}}, "HSE06": {"moments_and_shares": "Hirshfeld's and Voronoi's, in our DFT code", "nearest_atoms_of_the_replaced_atom_Å": {"Si": [2.4, 2.4, 2.41, 2.4]}, "by_charge": {"+1": {"nearest_atoms_Å": {"Si": [2.73, 2.87, 2.89, 2.9], "Ge": [3.33, 3.34]}, "guest_off_its_site_Å": 0.83, "largest_move_of_a_host_atom_Å": 1.12, "the_cell's_moment_μB": 0, "highest_filled_orbital": {"eV": -0.12, "percent_on_the_guest": 7}, "lowest_empty_orbital": {"eV": 0.69, "percent_on_the_guest": 5}}, "0": {"nearest_atoms_Å": {"Si": [2.79, 2.91, 2.93, 2.95], "Ge": [3.12, 3.23, 3.24]}, "guest_off_its_site_Å": 1.06, "largest_move_of_a_host_atom_Å": 1.43, "the_cell's_moment_μB": 1, "moment_on_the_guest_μB": 0.05, "highest_filled_orbital": {"eV": 0.06, "percent_on_the_guest": 4}, "lowest_empty_orbital": {"eV": 0.82, "percent_on_the_guest": 6}}, "-1": {"nearest_atoms_Å": {"Si": [2.72, 2.74, 2.81, 2.86], "Ge": [3.08, 3.17]}, "guest_off_its_site_Å": 1.22, "largest_move_of_a_host_atom_Å": 1.22, "the_cell's_moment_μB": 0, "highest_filled_orbital": {"eV": 0.0, "percent_on_the_guest": 3}, "lowest_empty_orbital": {"eV": 1.01, "percent_on_the_guest": 4}}, "-2": {"nearest_atoms_Å": {"Si": [2.69, 2.75, 2.78, 2.79], "Ge": [3.07, 3.09]}, "guest_off_its_site_Å": 1.18, "largest_move_of_a_host_atom_Å": 1.37, "the_cell's_moment_μB": 1, "moment_on_the_guest_μB": 0.04, "highest_filled_orbital": {"eV": 0.34, "percent_on_the_guest": 4}, "lowest_empty_orbital": {"eV": 0.99, "percent_on_the_guest": 5}}}}, "DD-RSH-CAM": {"moments_and_shares": "Hirshfeld's and Voronoi's, in our DFT code", "nearest_atoms_of_the_replaced_atom_Å": {"Si": [2.4, 2.4, 2.41, 2.4]}, "by_charge": {"+1": {"nearest_atoms_Å": {"Si": [2.79, 2.93, 2.96, 2.97], "Ge": [3.1, 3.35, 3.4]}, "guest_off_its_site_Å": 1.03, "largest_move_of_a_host_atom_Å": 1.3, "the_cell's_moment_μB": 0, "highest_filled_orbital": {"eV": -0.18, "percent_on_the_guest": 4}, "lowest_empty_orbital": {"eV": 0.58, "percent_on_the_guest": 5}}, "0": {"nearest_atoms_Å": {"Si": [2.79, 2.89, 2.92, 2.93], "Ge": [3.1, 3.21, 3.23]}, "guest_off_its_site_Å": 1.07, "largest_move_of_a_host_atom_Å": 1.44, "the_cell's_moment_μB": 1, "moment_on_the_guest_μB": 0.05, "highest_filled_orbital": {"eV": 0.01, "percent_on_the_guest": 4}, "lowest_empty_orbital": {"eV": 0.71, "percent_on_the_guest": 6}}, "-1": {"nearest_atoms_Å": {"Si": [2.71, 2.73, 2.8, 2.85], "Ge": [3.07, 3.16]}, "guest_off_its_site_Å": 1.23, "largest_move_of_a_host_atom_Å": 1.22, "the_cell's_moment_μB": 0, "highest_filled_orbital": {"eV": -0.06, "percent_on_the_guest": 3}, "lowest_empty_orbital": {"eV": 0.98, "percent_on_the_guest": 4}}, "-2": {"nearest_atoms_Å": {"Si": [2.69, 2.73, 2.77, 2.78], "Ge": [3.06, 3.07]}, "guest_off_its_site_Å": 1.2, "largest_move_of_a_host_atom_Å": 1.38, "the_cell's_moment_μB": 1, "moment_on_the_guest_μB": 0.04, "highest_filled_orbital": {"eV": 0.31, "percent_on_the_guest": 4}, "lowest_empty_orbital": {"eV": 0.92, "percent_on_the_guest": 4}}}}}, "structure": {"host": {"relaxed_in": "r²SCAN", "relaxed_by": "our DFT code", "cell": {"a": 5.547}, "sites": [["Ge", "4a", 0, 0, 0], ["Si", "4c", 0.25, 0.25, 0.25]], "starting_structure": "a calculated one from the Materials Project"}, "defect_in_r²SCAN": {"supercell_vectors_Å": [[-8.32, 0.0, 8.32], [0.0, 8.32, 8.32], [-8.32, 8.32, 0.0]], "the_16_nearest_atoms_from_the_guest_by_charge_Å": {"+1, not settled": [["Si", -1.34, 1.98, -1.44], ["Si", -0.65, -1.75, 2.24], ["Si", 2.3, -1.73, -0.74], ["Si", 2.02, 1.07, 1.94], ["Ge", -2.13, -0.16, -2.22], ["Ge", -2.01, 2.57, 0.78], ["Ge", 0.88, 2.56, -2.08], ["Ge", -2.01, -2.96, 0.66], ["Ge", 0.74, -2.95, -2.09], ["Si", -3.4, -1.55, -0.72], ["Si", -0.63, -1.55, -3.49], ["Ge", -2.0, -0.2, 3.49], ["Ge", 3.58, -0.2, -2.08], ["Si", -3.4, 1.15, 2.09], ["Si", 2.18, 1.15, -3.49], ["Ge", 0.76, 2.52, 3.42]], "0": [["Si", -1.5, 1.77, -1.56], ["Si", 2.0, 0.83, 1.95], ["Si", 2.12, -1.9, -0.7], ["Si", -0.66, -1.94, 2.12], ["Ge", -2.14, -0.46, -2.19], ["Ge", -2.1, 2.33, 0.72], ["Ge", 0.79, 2.3, -2.12], ["Ge", -2.06, -3.24, 0.66], ["Ge", 0.71, -3.23, -2.11], ["Si", -3.45, -1.84, -0.73], ["Si", -0.68, -1.84, -3.5], ["Ge", -2.04, -0.47, 3.44], ["Ge", 3.49, -0.47, -2.08], ["Si", -3.45, 0.9, 2.07], ["Ge", 0.71, 2.28, 3.41], ["Si", 2.13, 0.89, -3.5]], "-1": [["Si", -1.77, -0.75, 1.91], ["Si", 2.01, -0.19, -1.83], ["Si", -0.76, 2.36, -1.37], ["Si", 1.49, 2.31, 0.88], ["Ge", -2.54, -1.69, -0.19], ["Ge", 0.34, -1.67, 2.66], ["Ge", 0.42, -1.58, -3.02], ["Si", -0.98, -2.92, -1.59], ["Ge", 3.18, -1.58, -0.26], ["Si", 1.73, -2.92, 1.12], ["Ge", -2.35, 1.45, 2.48], ["Ge", -2.31, 1.25, -2.92], ["Si", -3.76, -0.19, -1.64], ["Ge", 3.07, 1.26, 2.45], ["Si", 1.77, -0.19, 3.89], ["Ge", 0.38, -4.38, -0.23]], "-2": [["Si", -1.71, -1.1, 1.75], ["Si", 1.96, -0.32, -1.91], ["Si", -0.62, 2.21, -1.59], ["Si", 1.62, 2.19, 0.67], ["Ge", -2.36, -1.87, -0.46], ["Ge", 0.5, -1.86, 2.4], ["Ge", -2.24, 1.16, 2.29], ["Ge", 0.54, -1.76, -3.24], ["Si", -0.86, -3.14, -1.85], ["Ge", 3.28, -1.76, -0.49], ["Si", 1.89, -3.14, 0.91], ["Ge", -2.18, 1.09, -3.14], ["Ge", 3.19, 1.09, 2.23], ["Si", -3.62, -0.37, -1.85], ["Si", 1.89, -0.37, 3.66], ["Ge", -2.19, 3.74, -0.52]]}}}, "notes": {"on all the methods": ["Charges from +1 to −3 were calculated, in a supercell of 54 atoms whose images lie 11.8 Å apart. There, at one mean-value k-point, away from Γ, VASP relaxed 87 defect structures with PBEsol, and then, with r²SCAN, the best at each charge that the defect held. A relaxation stops, often at its first step in the second functional, once it is predicted to gain under 4 meV more in the first or 8 meV in the second (16 after its first step), and that gain is counted. One that runs out of steps may have up to 50 meV left. The size correction (after Kumagai and Oba) uses a static permittivity of 13.0. Of the structures in PBEsol, 60 began from random distortions, at charges of +1, 0, −1, −2 and −3. Where PBEsol left other forms near the best there, the lowest few were relaxed in r²SCAN too. Last, seven in PBEsol began from the best structure of a nearby charge. That stage found no clearly lower state that is counted. Since the first supercell's size can decide between close structures, twelve more of them, at charges of +1, 0, −1, −2 and −3, were relaxed in r²SCAN in a larger one too. No clearly lower state came of that.", "At a charge of −1 the larger supercell changed the energy by far more than is usual, so the two cells may have relaxed to different structures, and the energies and levels there are less sure.", "Only the nearest neighbours are listed, so longer bonds may be left out.", "Every value leaves out spin–orbit coupling, which in r²SCAN narrows the host's gap by 0.06 eV (7%).", "The host was relaxed with its symmetry kept. On a coarser k-mesh that both codes took, VASP's gap with the supercell's PAW files differs from our DFT code's in HSE06 by +0.009 eV (+0.9%), and in DD-RSH-CAM by +0.058 eV (+5.8%). The conduction-band bottom is set by our DFT code's gap, so depths below it from VASP's cells would change by as much against VASP's own.", "DD-RSH-CAM's share of exact exchange comes from the electronic permittivity in r²SCAN, and wasn't made self-consistent. Fitted to the screening in the random-phase approximation on r²SCAN's bands, its inverse range is 1.22 Å⁻¹.", "The search can still miss a lower structure. In 91 settled defects of a random sample, twelve further random starting structures at each charge that they held lowered the least energy at some Fermi level by over 0.1 eV in 11, in r²SCAN's first supercell. The median of those falls was 0.4 eV (17% of the gap), and the largest 1.9 eV. Counting unstable charges too, 27 of 424 states fell by over 0.1 eV. This record's values include no such further random structures.", "To scale any error here, 0.1 eV is 9.1% of this crystal's gap in HSE06. The tests and other runs of ours that the methods' notes cite mostly used earlier builds of the programs."], "on r²SCAN": ["Aligned by the mean electrostatic potential, HSE06's valence-band top lies 0.21 eV below r²SCAN's, and its conduction-band bottom 0.11 eV above r²SCAN's, whose gap is 0.78 eV with the supercell's settings. Unless it is said below, a deep level stays put while those edges move, so its depth changes by that edge's shift.", "With r²SCAN, VASP also relaxed the states that are stable or nearly so in a larger supercell, of 128 atoms whose images lie 15.7 Å apart, and corrected them likewise. That changed their energies by +0.39 eV at +1, +0.40 eV at 0, +0.52 eV at −1, +0.26 eV at −2 and +0.25 eV at −3. In that cell they and the perfect crystal were last relaxed with four k-points in place of one, which by itself changed their energies by up to 0.12 eV. The results include those changes, while the structures and the relaxation that follows a capture are the first cell's. Any other charge takes the change of the nearest one that was repeated. Counting from the valence-band top, the first cell alone gave (+1/0) at 0.26 eV; (0/−1) at 0.45 eV; (−1/−2) at 1.05 eV. A still larger cell might move (0/−1), (−1/−2) and the formation energy by up to as much again, either way.", "At a charge of −2, with one unpaired electron, it has 4 Si at 2.68 to 2.81 Å and 2 Ge at 3.05 to 3.08 Å, where Ge had 4 Si at 2.40 Å, and lies 1.2 Å off the site, and one Si atom has moved 1.4 Å away from the defect's site. At a charge of −1, it has 4 Si at 2.71 to 2.88 Å and 2 Ge at 3.05 to 3.16 Å, where Ge had 4 Si at 2.40 Å, and lies 1.2 Å off the site, and one Si atom has moved 1.2 Å away from the defect's site. At a charge of 0, with one unpaired electron and 49% of the atoms' spin on two Si, it has 4 Si at 2.80 to 2.95 Å and 3 Ge at 3.10 to 3.23 Å, where Ge had 4 Si at 2.40 Å, and lies 1.1 Å off the site, and one Si atom has moved 1.5 Å away from the defect's site. At a charge of +1, it has 4 Si at 2.79 to 2.99 Å and 2 Ge at 3.08 to 3.35 Å, where Ge had 4 Si at 2.40 Å, and lies 1.0 Å off the site, and one Si atom has moved 1.3 Å away from the defect's site.", "These energies put the crystal 14 meV per atom above its competing phases of other formulas, which is within the functional's error, so it is taken as level with them, which narrows the chemical potentials' range or fixes them.", "At a charge of −1 the defect can capture a hole from the valence-band top, which frees 0.58 eV. The atoms then move, by 4.1 amu^½ Å in mass-weighted distance, and give 0.16 eV to phonons, so the emission peaks at 0.42 eV. The two states' parabolas cross 0.27 eV up, which is the classical barrier to capture without light. Any error in HSE06's gap passes into these energies. With the atoms held, the captured hole's level lies near its band as the supercell's own run has that, which needn't be at the edge from which these energies count. So it may be mixed with that band's states, which would weaken the forces, and the phonons' energy, the Huang–Rhys factor and any emission's width aren't settled. In our tests of an earlier version of this method in GaN, emission peaks were 0.15 to 0.9 eV too low, or 4 to 26% of its gap.", "The spin isn't settled, since in the first supercell, with two unpaired electrons the charge of +1 lies only about 0.05 eV higher than with none.", "The charge −1 is stable by only 0.10 eV, which is within this method's error, so it may not be stable at all.", "The chemical potentials rest on energies at 0 K in r²SCAN, by our DFT code, of the elements, the host and any competing phases, each relaxed within its symmetry and searched for lower magnetic states in small cells. Those phases were picked from lists of known and predicted crystals by earlier calculations and learned potentials' estimates, so one may have been missed. Unmeasured cells that seem to be only the host with a little of the guest weren't counted."], "on HSE06": ["Our DFT code then relaxed the perfect cell and seven of the defect's structures in HSE06, on the same lattice. The perfect cell's atoms hardly moved. The valence-band top is the perfect cell's highest level, moved by HSE06's step from its k-point to the true top, and the gap of 1.1 eV is HSE06's by our DFT code.", "At each structure's end our DFT code searched for a lower electronic state, with the net spin free. The atoms were held in that search, so it can miss a state that is lower only once they have moved. At a charge of +1 the state that counts is that search's, with opposed moments and no net spin, and lies 0.05 eV below the state with two unpaired electrons from which the search began, which is part of its gain on relaxing.", "With r²SCAN, VASP also relaxed the states that are stable or nearly so in a larger supercell, of 128 atoms whose images lie 15.7 Å apart, and corrected them likewise. That changed their energies by +0.39 eV at +1, +0.40 eV at 0, +0.52 eV at −1, +0.26 eV at −2 and +0.25 eV at −3. In that cell they and the perfect crystal were last relaxed with four k-points in place of one, which by itself changed their energies by up to 0.12 eV. HSE06 wasn't run in that cell, and its energies at those charges are given the same changes. A still larger cell might move a level by up to as much again, either way. Any other charge takes the change of the nearest one that was repeated.", "As the Fermi level rises through the gap, the defect's charge goes from +1 to 0, then −1, then −2. (+1/0) lies 0.24 eV above the valence-band top and 0.85 eV below the conduction-band bottom. (0/−1) lies 0.55 eV above the valence-band top and 0.54 eV below the conduction-band bottom. (−1/−2) lies 0.73 eV above the valence-band top and 0.37 eV below the conduction-band bottom.", "Counting from the valence-band top, the study from r²SCAN's energies, in the same gap, has (+1/0) at 0.27 eV; (0/−1) at 0.58 eV; (−1/−2) at 0.78 eV.", "At a charge of −2, with one unpaired electron, it has 4 Si at 2.69 to 2.79 Å and 2 Ge at 3.08 Å, where Ge had 4 Si at 2.40 Å, and lies 1.2 Å off the site, and one Si atom has moved 1.4 Å away from the defect's site. At a charge of −1, it has 4 Si at 2.72 to 2.86 Å and 2 Ge at 3.08 to 3.17 Å, where Ge had 4 Si at 2.40 Å, and lies 1.2 Å off the site, and one Si atom has moved 1.2 Å away from the defect's site. At a charge of 0, with one unpaired electron and 50% of the atoms' spin on two Si, it has 4 Si at 2.79 to 2.95 Å and 3 Ge at 3.12 to 3.24 Å, where Ge had 4 Si at 2.40 Å, and lies 1.1 Å off the site, and one Si atom has moved 1.4 Å away from the defect's site. At a charge of +1, it has 4 Si at 2.73 to 2.90 Å, where Ge had 4 Si at 2.40 Å, and lies 0.8 Å off the site, and one Si atom has moved 1.1 Å away from the defect's site.", "The defect's own relaxation in HSE06 gained 0.08 eV at +1, 0.02 eV at 0, 0.02 eV at −1, 0.02 eV at −2 and 0.01 eV at −3.", "At a charge of −1 the defect can capture a hole from the valence-band top, which frees 0.55 eV. The atoms then move, by 5.0 amu^½ Å in mass-weighted distance, and give 0.18 eV to phonons, so the emission peaks at 0.36 eV. The two states' parabolas cross 0.18 eV up, which is the classical barrier to capture without light. Any error in HSE06's gap passes into these energies. With the atoms held, the captured hole's level lies near its band as the supercell's own run has that, which needn't be at the edge from which these energies count. So it may be mixed with that band's states, which would weaken the forces, and the phonons' energy, the Huang–Rhys factor and any emission's width aren't settled. This hybrid's light, as it's calculated here, wasn't checked against measurement.", "The charge −1 is stable by only 0.09 eV, which is within this method's error, so it may not be stable at all."], "on DD-RSH-CAM": ["Our DFT code then relaxed the perfect cell and eight of the defect's structures in DD-RSH-CAM, on the same lattice. The perfect cell's atoms hardly moved. The valence-band top is the perfect cell's highest level, moved by DD-RSH-CAM's step from its k-point to the true top, and the gap of 1.0 eV is DD-RSH-CAM's by our DFT code. DD-RSH-CAM's share of exact exchange falls from 100% at short range to 8% at long range, which is the inverse of the crystal's electronic permittivity, and is half way between at 0.4 Å.", "At each structure's end our DFT code searched for a lower electronic state, with the net spin free. The atoms were held in that search, so it can miss a state that is lower only once they have moved. For the states that count it found none more than 0.03 eV lower.", "At a charge of +1 the defect was also relaxed from the structure and spin that it has in HSE06, which gave no clearly lower state that it holds tightly.", "With r²SCAN, VASP also relaxed the states that are stable or nearly so in a larger supercell, of 128 atoms whose images lie 15.7 Å apart, and corrected them likewise. That changed their energies by +0.39 eV at +1, +0.40 eV at 0, +0.52 eV at −1, +0.26 eV at −2 and +0.25 eV at −3. In that cell they and the perfect crystal were last relaxed with four k-points in place of one, which by itself changed their energies by up to 0.12 eV. DD-RSH-CAM wasn't run in that cell, and its energies at those charges are given the same changes. A still larger cell might move a level by up to as much again, either way. Any other charge takes the change of the nearest one that was repeated.", "As the Fermi level rises through the gap, the defect's charge goes from +1 to 0, then −1, then −2. (+1/0) lies 0.19 eV above the valence-band top and 0.82 eV below the conduction-band bottom. (0/−1) lies 0.46 eV above the valence-band top and 0.54 eV below the conduction-band bottom. (−1/−2) lies 0.71 eV above the valence-band top and 0.30 eV below the conduction-band bottom.", "Counting from the valence-band top, the study from r²SCAN's energies, in HSE06's gap of 1.1 eV, has (+1/0) at 0.27 eV; (0/−1) at 0.58 eV; (−1/−2) at 0.78 eV. That puts (+1/0) 0.82 eV, (0/−1) 0.51 eV and (−1/−2) 0.31 eV below HSE06's conduction-band bottom.", "At a charge of −2, with one unpaired electron, it has 4 Si at 2.69 to 2.78 Å and 2 Ge at 3.07 Å, where Ge had 4 Si at 2.40 Å, and lies 1.2 Å off the site, and one Si atom has moved 1.4 Å away from the defect's site. At a charge of −1, it has 4 Si at 2.71 to 2.85 Å and 2 Ge at 3.07 to 3.16 Å, where Ge had 4 Si at 2.40 Å, and lies 1.2 Å off the site, and one Si atom has moved 1.2 Å away from the defect's site. At a charge of 0, with one unpaired electron and 46% of the atoms' spin on two Si, it has 4 Si at 2.79 to 2.93 Å and 3 Ge at 3.10 to 3.23 Å, where Ge had 4 Si at 2.40 Å, and lies 1.1 Å off the site, and one Si atom has moved 1.4 Å away from the defect's site. At a charge of +1, it has 4 Si at 2.79 to 2.97 Å and 3 Ge at 3.10 to 3.40 Å, where Ge had 4 Si at 2.40 Å, and lies 1.0 Å off the site, and one Si atom has moved 1.3 Å away from the defect's site.", "The defect's own relaxation in DD-RSH-CAM gained 0.02 eV at +1, 0.02 eV at 0, 0.02 eV at −1, 0.02 eV at −2 and 0.02 eV at −3.", "At a charge of 0 the defect can capture an electron from the conduction-band bottom, which frees 0.54 eV. The atoms then move, by 2.8 amu^½ Å in mass-weighted distance, and give 0.18 eV to phonons. Of that relaxation, 0.03 eV is the correction for the cell's size, mostly for the ions' polarisation beyond it. The motion and its forces are only those within the cell. By the forces that set off that motion, the phonons' mean energy is 31 meV. Any error in DD-RSH-CAM's gap passes into these energies. The two charges' structures weren't found in matching places and orientations, and copies that are alike in the crystal can differ in energy in this supercell at its one k-point. So the final state was relaxed again from its copy nearest the initial structure, and ended 0.18 eV higher. The forces lead towards that copy, so the relaxation and distance above are to it. This hybrid's light, as it's calculated here, wasn't checked against measurement. In r²SCAN a larger supercell with four k-points makes the relaxation energy 38% lower. If the defect's level is nearly degenerate, those four can hide a real Jahn–Teller distortion, and that cell's value may itself be too low. Neither cell's value is known to be right. This capture's own is the first cell's, so it and the distance, Huang–Rhys factor, barrier and emission that go with it can't be trusted. The zero-phonon line doesn't depend on it."]}, "run_times": ["HSE06 single point, with a search for lower states, in our DFT code, 2 runs (54 atoms): 113 to 394 s each on 8 vCPUs (AMD EPYC, Intel Xeon).", "HSE06 relaxation, with a search for lower states, in our DFT code, 5 runs (54 atoms): 66 to 694 s each on 8 vCPUs (AMD EPYC, Intel Xeon).", "HSE06 band edges of the host in our DFT code (2 atoms): 5 s on 16 vCPUs (AMD EPYC).", "HSE06 relaxation, with a search for lower states, in our DFT code, 3 runs (54 atoms): 13 to 23 s each on one H200.", "HSE06 relaxation, with a search for lower states, in our DFT code (54 atoms): 12 s on one H100.", "DD-RSH-CAM single point, with a search for lower states, in our DFT code, 2 runs (54 atoms): 67 to 104 s each on 8 vCPUs (AMD EPYC).", "DD-RSH-CAM relaxation, with a search for lower states, in our DFT code, 6 runs (54 atoms): 64 to 971 s each on 8 vCPUs (AMD EPYC, Intel Xeon).", "DD-RSH-CAM band edges of the host in our DFT code (2 atoms): 7 s on 16 vCPUs (AMD EPYC).", "DD-RSH-CAM relaxation, with a search for lower states, in our DFT code, 3 runs (54 atoms): 17 to 43 s each on one H200.", "DD-RSH-CAM relaxation, with a search for lower states, in our DFT code (54 atoms): 16 s on one H100.", "HSE06 single point of a reference in our DFT code, 2 runs (1 to 2 atoms): 14 to 16 s each on 8 vCPUs (AMD EPYC).", "r²SCAN single point, with a search for lower states, in our DFT code, 5 runs (54 atoms): 35 to 110 s each on 8 vCPUs (AMD EPYC, Intel Xeon).", "r²SCAN single point of a reference in our DFT code, 2 runs (1 to 2 atoms): 4 to 6 s each on 8 vCPUs (AMD EPYC).", "G₀W₀ of the host in our DFT code (2 atoms): 7 s on 16 vCPUs (AMD EPYC).", "G₀W₀ of a doped supercell in our DFT code, 2 runs (54 atoms): 51 to 218 s each on 16 vCPUs (Intel Xeon)."]}